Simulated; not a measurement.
{"material": "amorphous Hf₅₂Ta₃₈Sr₁₀ oxide", "family": "amorphous high-κ oxides", "design": {"base": "Hf", "second": "Sr", "second_percent": 10, "third": "Ta", "third_percent": 38, "fourth": null, "fourth_percent": 0, "nitrogen": 0}, "nominal_atomic_percent": {"Hf": 16.83, "O": 67.64, "Sr": 3.24, "Ta": 12.3}, "method": "One cell of this glass, which learned potentials quenched from the melt and DFT then relaxed. One cell's values scatter about the glass's. Springs kept the hot anions from pairing. So fast a quench leaves more disorder than a real glass has, and the composition may really crystallise or unmix. VASP then calculated the cells in r²SCAN+rVV10 at one k-point, without spin. A cell counts as relaxed if no force is over 0.15 eV/Å. A learned potential proposes how the ions follow a strain or a field, and directions in which it slides are pinned. That can leave one cell's modulus a fifth too high. The moduli are Voigt's averages, an upper bound. Neighbours are counted within 1.32 times the cation's usual distance to its three nearest anions, and their means are over the cations. The mean bond length averages each kind of bond's median. The formation energy is from the elements' crystals and molecules, whose runs had their own cutoff and k-meshes, with no correction. The electrons' responses are plain r²SCAN's. The spectrum is of independent electrons on a finer mesh, with the empty bands raised by HSE06's shift. Tauc's line is fitted where α is 30,000 to 200,000 per cm, and no gap is given where it ends well below the cells' lowest transitions. The index is at 633 nm, from ε∞ in a finite field, with that spectrum's dispersion.", "check_against_measurements": {"summary": "Against measurements on dense films and bulk glasses of oxides and oxynitrides, this method's mean error, and its root-mean-square error in a change, were: density 1% low and 5% (45 cases); Young's modulus 18% low and 21% (29 cases); index 1% high and 3% (34 cases); dielectric constant κ 3% low and 37% (76 cases); Tauc gap 13% low and 23% (31 cases, and 1 with no value). Over amorphous materials of all sorts, they were 1% high and 2% for 50 bond lengths, and 1% high and 13% for 53 coordination numbers. No formation energy or thermal conductivity was compared.", "properties": {"density": {"bar": "met", "least_change_taken_as_resolved": "12%"}, "Young's modulus": {"bar": "missed, with an error in a change of 21% (23% among films), against a bar of 11% and 64% for predicting no change", "least_change_taken_as_resolved": "26%"}, "refractive index": {"bar": "missed, with an error in a change of 4.1% among films, against a bar of 3.5% and 19% for predicting no change", "least_change_taken_as_resolved": "7%"}, "dielectric constant κ": {"bar": "missed, with an error in a change of 37% (45% among films), against a bar of 15% and 90% for predicting no change", "least_change_taken_as_resolved": "57%"}, "Tauc gap": {"bar": "missed, with an error in a change of 23%, against a bar of 9% and 39% for predicting no change", "least_change_taken_as_resolved": "26%"}, "mean bond length": {"bar": "missed, with an error in a change of 2.7% among films, against a bar of 2% and 22% for predicting no change", "least_change_taken_as_resolved": "4%"}, "mean coordination number": {"bar": "missed, with an error in a change of 13% (15% among films), against a bar of 10% and 69% for predicting no change", "least_change_taken_as_resolved": "17%"}}}, "atoms_in_the_cell": {"Hf": 16, "O": 66, "Sr": 4, "Ta": 12}, "density_g_per_cm3": 7.954, "mean_coordination": 6.219, "mean_bond_length_angstrom": 2.149, "formation_energy_ev_per_atom": -3.384, "static_dielectric_constant": 17.331, "refractive_index": 2.003, "tauc_gap_ev": 5.151, "electronic_dielectric_constant": 3.883, "hse06_gap_between_levels_at_gamma_ev": 4.981, "failures": ["It gave no elastic constants. They came out unstable, which this method's noise can cause."], "structure_from_the_learned_potential": {"cubic_cell_side_angstrom": 11.055, "positions_angstrom": {"Hf": [[10.464, 10.645, 6.836], [3.744, 9.833, 2.559], [2.335, 0.703, 5.329], [3.329, 10.203, 8.158], [2.214, 3.885, 5.909], [1.757, 7.131, 1.192], [5.158, 1.716, 3.838], [8.149, 1.809, 5.344], [5.42, 1.347, 7.376], [7.469, 3.827, 2.767], [7.345, 9.923, 8.014], [10.959, 10.108, 2.75], [4.804, 4.35, 0.959], [5.038, 5.644, 4.166], [4.734, 9.144, 5.395], [6.521, 7.782, 1.809]], "O": [[6.038, 8.941, 6.81], [1.667, 2.095, 6.64], [6.016, 2.36, 5.665], [8.406, 3.444, 6.412], [5.64, 9.629, 1.543], [1.745, 8.308, 10.67], [7.691, 8.0, 8.595], [5.29, 3.597, 2.976], [10.032, 6.358, 8.772], [3.95, 0.893, 2.368], [0.735, 5.805, 2.731], [10.658, 1.162, 8.103], [0.236, 8.192, 2.124], [3.395, 8.072, 1.842], [1.529, 1.184, 0.079], [9.425, 9.911, 8.483], [5.699, 5.991, 2.161], [0.891, 3.579, 4.361], [0.026, 9.298, 4.723], [3.485, 2.325, 4.881], [3.705, 1.637, 8.432], [4.105, 0.053, 6.376], [1.014, 0.75, 3.791], [7.422, 0.772, 7.126], [5.98, 7.832, 10.873], [6.983, 8.084, 3.874], [4.469, 4.975, 10.07], [10.966, 6.246, 0.386], [1.908, 3.319, 9.448], [5.175, 10.626, 4.072], [1.692, 10.554, 9.152], [5.661, 3.266, 8.042], [3.314, 4.501, 7.468], [9.047, 9.647, 3.194], [4.466, 2.554, 10.775], [8.993, 4.95, 1.979], [4.177, 8.827, 9.362], [9.937, 0.959, 5.336], [9.596, 6.978, 3.791], [8.372, 7.486, 1.195], [4.497, 7.522, 4.311], [7.278, 5.319, 8.077], [0.5, 3.163, 1.958], [8.939, 7.092, 6.199], [0.455, 4.231, 7.078], [1.362, 6.666, 5.505], [2.952, 5.476, 1.438], [9.216, 3.119, 3.907], [3.832, 10.757, 0.053], [7.019, 4.835, 4.512], [7.173, 1.831, 3.463], [3.08, 3.129, 1.701], [6.767, 3.881, 0.834], [1.471, 10.531, 6.641], [5.404, 10.801, 8.661], [10.053, 3.223, 9.581], [0.127, 8.542, 7.188], [3.143, 4.834, 4.196], [3.201, 8.581, 6.818], [2.739, 9.65, 4.439], [10.015, 0.89, 2.201], [8.654, 9.661, 6.133], [5.301, 5.555, 6.182], [1.878, 10.29, 1.817], [10.673, 10.14, 0.385], [7.202, 10.314, 10.162]], "Sr": [[8.669, 5.076, 10.253], [9.36, 0.679, 10.308], [10.077, 5.156, 5.311], [5.315, 6.887, 8.432]], "Ta": [[10.768, 2.145, 3.315], [0.352, 2.894, 8.402], [1.877, 4.359, 2.714], [3.222, 1.482, 0.675], [3.764, 3.515, 8.992], [1.452, 8.435, 5.773], [5.469, 9.644, 10.59], [9.92, 6.615, 1.877], [9.442, 7.764, 7.885], [6.69, 4.339, 6.697], [8.67, 8.449, 4.577], [1.375, 10.116, 10.952]]}}, "structure_relaxed_by_dft": {"cubic_cell_side_angstrom": 11.033, "positions_angstrom": {"Hf": [[10.466, 10.613, 6.814], [3.753, 9.772, 2.606], [2.334, 0.739, 5.343], [3.288, 10.267, 8.189], [2.202, 3.963, 5.923], [1.783, 7.073, 1.188], [5.136, 1.723, 3.795], [8.122, 1.818, 5.32], [5.419, 1.317, 7.336], [7.446, 3.86, 2.755], [7.356, 9.901, 7.991], [10.977, 10.101, 2.76], [4.781, 4.285, 0.956], [5.014, 5.67, 4.116], [4.727, 9.14, 5.418], [6.505, 7.788, 1.785]], "O": [[6.072, 8.897, 6.775], [1.67, 2.134, 6.648], [6.005, 2.361, 5.638], [8.362, 3.454, 6.396], [5.611, 9.647, 1.522], [1.719, 8.23, 10.622], [7.687, 7.974, 8.582], [5.267, 3.631, 2.984], [10.011, 6.304, 8.762], [3.986, 0.832, 2.327], [0.745, 5.786, 2.689], [10.602, 1.165, 8.05], [0.328, 8.181, 2.158], [3.42, 8.075, 1.734], [1.431, 1.151, 0.094], [9.435, 9.864, 8.468], [5.766, 5.956, 2.139], [0.887, 3.561, 4.38], [0.039, 9.307, 4.757], [3.492, 2.336, 4.872], [3.693, 1.545, 8.43], [4.087, 0.044, 6.366], [1.03, 0.742, 3.789], [7.417, 0.772, 7.085], [5.954, 7.821, 10.841], [7.003, 8.065, 3.841], [4.448, 4.933, 10.057], [10.95, 6.27, 0.37], [1.902, 3.262, 9.437], [5.177, 10.627, 4.103], [1.598, 10.519, 9.148], [5.608, 3.234, 8.011], [3.296, 4.508, 7.501], [9.075, 9.63, 3.179], [4.416, 2.519, 10.773], [8.965, 4.984, 1.963], [4.155, 8.836, 9.322], [9.941, 1.006, 5.295], [9.632, 6.974, 3.792], [8.363, 7.521, 1.181], [4.502, 7.594, 4.184], [7.198, 5.305, 8.049], [0.477, 3.154, 1.987], [8.935, 7.105, 6.189], [0.446, 4.263, 7.084], [1.395, 6.62, 5.527], [3.009, 5.44, 1.495], [9.172, 3.14, 3.888], [3.795, 10.771, 10.952], [6.991, 4.857, 4.515], [7.147, 1.851, 3.441], [3.056, 3.076, 1.737], [6.756, 3.817, 0.829], [1.499, 10.521, 6.655], [5.444, 10.753, 8.614], [10.02, 3.211, 9.56], [0.158, 8.521, 7.201], [3.128, 4.853, 4.22], [3.212, 8.583, 6.822], [2.722, 9.63, 4.449], [10.0, 0.886, 2.199], [8.656, 9.68, 6.108], [5.236, 5.563, 6.131], [1.932, 10.313, 1.798], [10.641, 10.059, 0.442], [7.214, 10.298, 10.143]], "Sr": [[8.62, 5.053, 10.24], [9.362, 0.691, 10.362], [10.023, 5.144, 5.32], [5.224, 6.86, 8.419]], "Ta": [[10.726, 2.126, 3.357], [0.345, 2.883, 8.368], [1.871, 4.319, 2.73], [3.14, 1.432, 0.681], [3.76, 3.455, 8.989], [1.482, 8.409, 5.786], [5.461, 9.642, 10.546], [9.911, 6.642, 1.864], [9.447, 7.741, 7.897], [6.629, 4.333, 6.645], [8.68, 8.437, 4.572], [1.36, 10.031, 10.938]]}}, "run_times": ["melt and quench on the learned potential PET-MAD-S 1.6 (with VASP's single points, to correct its pressure), 6 runs (96 to 99 atoms): 6,117 to 9,545 s each on 4 vCPUs (AMD EPYC).", "r²SCAN+rVV10 relaxation in VASP, 6 runs (96 to 99 atoms): 491 to 3,082 s each on 16 vCPUs (AMD EPYC, Intel Xeon).", "r²SCAN response to a field in VASP, 4 runs (96 to 99 atoms): 938 to 2,669 s each on 16 vCPUs (AMD EPYC, Intel Xeon).", "r²SCAN+rVV10 force constants in VASP, 4 runs (96 to 99 atoms): 592 to 1,212 s each on 16 vCPUs (AMD EPYC, Intel Xeon).", "r²SCAN+rVV10 elastic constants in VASP, 5 runs (96 to 99 atoms): 1,039 to 1,866 s each on 16 vCPUs (AMD EPYC).", "HSE06 levels in VASP, 4 runs (96 to 99 atoms): 264 to 389 s each on 16 vCPUs (AMD EPYC).", "r²SCAN optical spectrum in VASP, 4 runs (96 to 99 atoms): 668 to 1,551 s each on 16 vCPUs (AMD EPYC, Intel Xeon).", "r²SCAN response to a field in VASP (again, by damped steps, as the Born charges had missed their sum rule) (99 atoms): 2,229 s on 16 vCPUs (Intel Xeon).", "r²SCAN+rVV10 elastic constants in VASP, with no result: 2,157 s on 16 vCPUs (AMD EPYC)."]}